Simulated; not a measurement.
{"material": "amorphous Si₀.₉Ba₀.₁O₁.₆₃N₀.₁₈ on GaN", "family": "amorphous insulators on GaN and silicon carbide", "design": {"channel": "GaN", "host": "Si", "guest": "Ba", "share": 0.1, "nitrogen": 0.1}, "what": "one periodic stack of amorphous Si₀.₉Ba₀.₁O₁.₆₃N₀.₁₈ and GaN(0001), with two interfaces", "formula": "Ba4Ga120H18N128O77Si38", "method": "Quenched from the melt with the learned potential PET-MAD, and partly relaxed in r²SCAN with the channel's inner planes held. The barriers use this stack's line-up, HSE06 edges for the channel, and dielectric-dependent PBE0 edges for the vibrating glass. The channel is two mirrored halves, whose backs are capped with hydrogen and face each other across a gap.", "check_against_measurements": {"summary": "Barriers for holes were compared with 18 photoemission values from three groups, mostly of simple oxides on GaN. A change of insulator within one group's values was 0.63 eV off, against 1.03 eV for predicting no change, but among the metal oxides alone it was hardly better than predicting no change. Barriers for electrons failed the same check (1.6 eV off, no better than no change), and oxynitrides, the interface's own dipole and the other properties are unchecked.", "properties": {"barrier for holes": {"bar": "missed, with an error in a change of 0.63 eV, where 0.5 was allowed and predicting no change gives 1.03", "least_change_taken_as_resolved": "0.65 eV"}}, "failed": {"barrier for electrons": "an error in a change of 1.63 eV, against a bar of 0.50 and 1.60 for predicting no change"}}, "known_limit": "Against 12 measured cases on GaN and SiC, ten of this method's conduction edges were within about 0.8 eV, as often high as low. MgO's was about 3 eV too low, and that of an oxide of Al and Ti 1.5 eV too high. So a change in the barrier for electrons between insulators was no better than predicting none.", "caveats": ["By our own rule, a cell is partly crystallised if its cations' strongest Bragg peak is over half a perfect crystal's. Glassy ones have 0.15 to 0.4 of it, and some lie between.", "The hybrid's gaps of these glasses can miss those of real films by about 2 eV either way. Silica's is 9.9 eV against a measured 8.9 (Afanas'ev and Stesmans, 2000), and MgO's barriers on GaN are 2.3 eV for holes and 0.1 for electrons, against a measured 1.2 and 2.8 (Supardan and colleagues, 2019)."], "against_photoemission": "This very pair wasn't compared. In the check's SiO₂ on GaN, the barrier for holes is within 0.1 eV of the median of 2 series of measurements (whose values span 1.2 eV). Nitrogen moves the valence edge, and this design may miss by another amount.", "quench_ps": 13.8, "partly_crystallised": false, "strongest_bragg_peak_of_the_cations": 0.23, "barriers_ev": {"electrons": 3.574, "holes": 0.574}, "r2scan_gap_at_one_k_point_ev": 0.146, "largest_force_left_ev_angstrom": 0.108, "structure_from_learned_potential": {"lattice_angstrom": [[9.567, 5.524, 0.0], [-9.567, 5.524, 0.0], [0.0, 0.0, 47.017]], "sites_fractional": [["Ga", 0.0065, 0.5011, 0.5947], ["Ga", 0.1611, 0.8349, 0.5958], ["Ga", 0.0069, 0.0035, 0.5968], ["Ga", 0.1698, 0.3335, 0.5968], ["Ga", 0.3292, 0.6698, 0.5937], ["Ga", 0.3308, 0.1697, 0.6013], ["Ga", 0.4999, 0.5132, 0.5979], ["Ga", 0.6711, 0.8372, 0.5952], ["Ga", 0.4984, 0.0032, 0.5909], ["Ga", 0.6655, 0.3384, 0.5974], ["Ga", 0.8303, 0.6637, 0.5955], ["Ga", 0.8395, 0.1695, 0.5931], ["N", 0.1659, 0.6688, 0.5809], ["N", 0.3319, 0.004, 0.5841], ["N", 0.1717, 0.17, 0.5821], ["N", 0.3313, 0.504, 0.5828], ["N", 0.5021, 0.8375, 0.5825], ["N", 0.5018, 0.3448, 0.5847], ["N", 0.667, 0.6717, 0.5823], ["N", 0.8356, 0.0018, 0.5822], ["N", 0.6675, 0.1715, 0.5845], ["N", 0.8353, 0.4974, 0.5829], ["N", 0.994, 0.8306, 0.5826], ["N", 0.0046, 0.3323, 0.5813], ["Ga", 0.1662, 0.6666, 0.5403], ["Ga", 0.331, 0.0011, 0.5414], ["Ga", 0.1678, 0.1673, 0.5415], ["Ga", 0.3328, 0.4993, 0.5414], ["Ga", 0.5004, 0.8327, 0.5404], ["Ga", 0.4993, 0.3349, 0.5426], ["Ga", 0.6663, 0.6665, 0.5411], ["Ga", 0.8343, 0.9996, 0.5408], ["Ga", 0.6679, 0.169, 0.5407], ["Ga", 0.8337, 0.4997, 0.5413], ["Ga", 0.9987, 0.8329, 0.5413], ["Ga", 0.0021, 0.3338, 0.5405], ["N", 0.0, 0.5, 0.5279], ["N", 0.1667, 0.8333, 0.5279], ["N", 0.0, 0.0, 0.5279], ["N", 0.1667, 0.3333, 0.5279], ["N", 0.3333, 0.6667, 0.5279], ["N", 0.3333, 0.1667, 0.5279], ["N", 0.5, 0.5, 0.5279], ["N", 0.6667, 0.8333, 0.5279], ["N", 0.5, 0.0, 0.5279], ["N", 0.6667, 0.3333, 0.5279], ["N", 0.8333, 0.6667, 0.5279], ["N", 0.8333, 0.1667, 0.5279], ["Ga", 0.0, 0.5, 0.4863], ["Ga", 0.1667, 0.8333, 0.4863], ["Ga", 0.0, 0.0, 0.4863], ["Ga", 0.1667, 0.3333, 0.4863], ["Ga", 0.3333, 0.6667, 0.4863], ["Ga", 0.3333, 0.1667, 0.4863], ["Ga", 0.5, 0.5, 0.4863], ["Ga", 0.6667, 0.8333, 0.4863], ["Ga", 0.5, 0.0, 0.4863], ["Ga", 0.6667, 0.3333, 0.4863], ["Ga", 0.8333, 0.6667, 0.4863], ["Ga", 0.8333, 0.1667, 0.4863], ["N", 0.1667, 0.6667, 0.4727], ["N", 0.3333, 1.0, 0.4727], ["N", 0.1667, 0.1667, 0.4727], ["N", 0.3333, 0.5, 0.4727], ["N", 0.5, 0.8333, 0.4727], ["N", 0.5, 0.3333, 0.4727], ["N", 0.6667, 0.6667, 0.4727], ["N", 0.8333, 1.0, 0.4727], ["N", 0.6667, 0.1667, 0.4727], ["N", 0.8333, 0.5, 0.4727], ["N", 0.0, 0.8333, 0.4727], ["N", 1.0, 0.3333, 0.4727], ["Ga", 0.1667, 0.6667, 0.431], ["Ga", 0.3333, 1.0, 0.431], ["Ga", 0.1667, 0.1667, 0.431], ["Ga", 0.3333, 0.5, 0.431], ["Ga", 0.5, 0.8333, 0.431], ["Ga", 0.5, 0.3333, 0.431], ["Ga", 0.6667, 0.6667, 0.431], ["Ga", 0.8333, 1.0, 0.431], ["Ga", 0.6667, 0.1667, 0.431], ["Ga", 0.8333, 0.5, 0.431], ["Ga", 0.0, 0.8333, 0.431], ["Ga", 1.0, 0.3333, 0.431], ["N", 0.0, 0.5, 0.4174], ["N", 0.1667, 0.8333, 0.4174], ["N", 0.0, 0.0, 0.4174], ["N", 0.1667, 0.3333, 0.4174], ["N", 0.3333, 0.6667, 0.4174], ["N", 0.3333, 0.1667, 0.4174], ["N", 0.5, 0.5, 0.4174], ["N", 0.6667, 0.8333, 0.4174], ["N", 0.5, 0.0, 0.4174], ["N", 0.6667, 0.3333, 0.4174], ["N", 0.8333, 0.6667, 0.4174], ["N", 0.8333, 0.1667, 0.4174], ["Ga", 0.0, 0.5, 0.3758], ["Ga", 0.1667, 0.8333, 0.3758], ["Ga", 0.0, 0.0, 0.3758], ["Ga", 0.1667, 0.3333, 0.3758], ["Ga", 0.3333, 0.6667, 0.3758], ["Ga", 0.3333, 0.1667, 0.3758], ["Ga", 0.5, 0.5, 0.3758], ["Ga", 0.6667, 0.8333, 0.3758], ["Ga", 0.5, 0.0, 0.3758], ["Ga", 0.6667, 0.3333, 0.3758], ["Ga", 0.8333, 0.6667, 0.3758], ["Ga", 0.8333, 0.1667, 0.3758], ["N", 0.1667, 0.6667, 0.3622], ["N", 0.3333, 1.0, 0.3622], ["N", 0.1667, 0.1667, 0.3622], ["N", 0.3333, 0.5, 0.3622], ["N", 0.5, 0.8333, 0.3622], ["N", 0.5, 0.3333, 0.3622], ["N", 0.6667, 0.6667, 0.3622], ["N", 0.8333, 1.0, 0.3622], ["N", 0.6667, 0.1667, 0.3622], ["N", 0.8333, 0.5, 0.3622], ["N", 0.0, 0.8333, 0.3622], ["N", 1.0, 0.3333, 0.3622], ["H", 0.3333, 1.0, 0.3405], ["H", 0.1667, 0.1667, 0.3405], ["H", 0.3333, 0.5, 0.3405], ["H", 0.5, 0.8333, 0.3405], ["H", 0.6667, 0.6667, 0.3405], ["H", 0.6667, 0.1667, 0.3405], ["H", 0.8333, 0.5, 0.3405], ["H", 0.0, 0.8333, 0.3405], ["H", 1.0, 0.3333, 0.3405], ["Ga", 0.0057, 0.5073, 0.9985], ["Ga", 0.1746, 0.8371, 0.0051], ["Ga", 0.0107, 0.0023, 0.9997], ["Ga", 0.1742, 0.3338, 0.9998], ["Ga", 0.3324, 0.6679, 0.0018], ["Ga", 0.3453, 0.1734, 0.0], ["Ga", 0.5081, 0.5169, 0.999], ["Ga", 0.658, 0.8188, 0.0006], ["Ga", 0.5076, 0.0018, 0.9973], ["Ga", 0.6716, 0.3353, 0.9989], ["Ga", 0.8311, 0.6629, 0.0022], ["Ga", 0.8403, 0.1618, 0.9953], ["N", 0.1669, 0.6668, 0.0153], ["N", 0.3443, 0.0046, 0.0144], ["N", 0.1744, 0.169, 0.0144], ["N", 0.3354, 0.5014, 0.0141], ["N", 0.5022, 0.8357, 0.0137], ["N", 0.5073, 0.3451, 0.0124], ["N", 0.6708, 0.6682, 0.0167], ["N", 0.8337, 0.9927, 0.0108], ["N", 0.6756, 0.1674, 0.0114], ["N", 0.8375, 0.4984, 0.0134], ["N", 0.0014, 0.8313, 0.0139], ["N", 0.003, 0.3346, 0.0104], ["Ga", 0.1662, 0.6655, 0.0562], ["Ga", 0.3364, 0.0019, 0.0556], ["Ga", 0.1681, 0.1673, 0.0553], ["Ga", 0.3339, 0.4997, 0.0553], ["Ga", 0.5005, 0.8344, 0.0552], ["Ga", 0.5013, 0.3358, 0.0545], ["Ga", 0.6663, 0.6666, 0.0567], ["Ga", 0.8332, 0.9993, 0.054], ["Ga", 0.6683, 0.1665, 0.0537], ["Ga", 0.8338, 0.4991, 0.055], ["Ga", 0.9992, 0.8331, 0.0556], ["Ga", 1.0, 0.3332, 0.0537], ["N", 0.0, 0.5, 0.0689], ["N", 0.1667, 0.8333, 0.0689], ["N", 0.0, 0.0, 0.0689], ["N", 0.1667, 0.3333, 0.0689], ["N", 0.3333, 0.6667, 0.0689], ["N", 0.3333, 0.1667, 0.0689], ["N", 0.5, 0.5, 0.0689], ["N", 0.6667, 0.8333, 0.0689], ["N", 0.5, 0.0, 0.0689], ["N", 0.6667, 0.3333, 0.0689], ["N", 0.8333, 0.6667, 0.0689], ["N", 0.8333, 0.1667, 0.0689], ["Ga", 0.0, 0.5, 0.1105], ["Ga", 0.1667, 0.8333, 0.1105], ["Ga", 0.0, 0.0, 0.1105], ["Ga", 0.1667, 0.3333, 0.1105], ["Ga", 0.3333, 0.6667, 0.1105], ["Ga", 0.3333, 0.1667, 0.1105], ["Ga", 0.5, 0.5, 0.1105], ["Ga", 0.6667, 0.8333, 0.1105], ["Ga", 0.5, 0.0, 0.1105], ["Ga", 0.6667, 0.3333, 0.1105], ["Ga", 0.8333, 0.6667, 0.1105], ["Ga", 0.8333, 0.1667, 0.1105], ["N", 0.1667, 0.6667, 0.1241], ["N", 0.3333, 1.0, 0.1241], ["N", 0.1667, 0.1667, 0.1241], ["N", 0.3333, 0.5, 0.1241], ["N", 0.5, 0.8333, 0.1241], ["N", 0.5, 0.3333, 0.1241], ["N", 0.6667, 0.6667, 0.1241], ["N", 0.8333, 1.0, 0.1241], ["N", 0.6667, 0.1667, 0.1241], ["N", 0.8333, 0.5, 0.1241], ["N", 0.0, 0.8333, 0.1241], ["N", 1.0, 0.3333, 0.1241], ["Ga", 0.1667, 0.6667, 0.1657], ["Ga", 0.3333, 1.0, 0.1657], ["Ga", 0.1667, 0.1667, 0.1657], ["Ga", 0.3333, 0.5, 0.1657], ["Ga", 0.5, 0.8333, 0.1657], ["Ga", 0.5, 0.3333, 0.1657], ["Ga", 0.6667, 0.6667, 0.1657], ["Ga", 0.8333, 1.0, 0.1657], ["Ga", 0.6667, 0.1667, 0.1657], ["Ga", 0.8333, 0.5, 0.1657], ["Ga", 0.0, 0.8333, 0.1657], ["Ga", 1.0, 0.3333, 0.1657], ["N", 0.0, 0.5, 0.1793], ["N", 0.1667, 0.8333, 0.1793], ["N", 0.0, 0.0, 0.1793], ["N", 0.1667, 0.3333, 0.1793], ["N", 0.3333, 0.6667, 0.1793], ["N", 0.3333, 0.1667, 0.1793], ["N", 0.5, 0.5, 0.1793], ["N", 0.6667, 0.8333, 0.1793], ["N", 0.5, 0.0, 0.1793], ["N", 0.6667, 0.3333, 0.1793], ["N", 0.8333, 0.6667, 0.1793], ["N", 0.8333, 0.1667, 0.1793], ["Ga", 0.0, 0.5, 0.221], ["Ga", 0.1667, 0.8333, 0.221], ["Ga", 0.0, 0.0, 0.221], ["Ga", 0.1667, 0.3333, 0.221], ["Ga", 0.3333, 0.6667, 0.221], ["Ga", 0.3333, 0.1667, 0.221], ["Ga", 0.5, 0.5, 0.221], ["Ga", 0.6667, 0.8333, 0.221], ["Ga", 0.5, 0.0, 0.221], ["Ga", 0.6667, 0.3333, 0.221], ["Ga", 0.8333, 0.6667, 0.221], ["Ga", 0.8333, 0.1667, 0.221], ["N", 0.1667, 0.6667, 0.2346], ["N", 0.3333, 1.0, 0.2346], ["N", 0.1667, 0.1667, 0.2346], ["N", 0.3333, 0.5, 0.2346], ["N", 0.5, 0.8333, 0.2346], ["N", 0.5, 0.3333, 0.2346], ["N", 0.6667, 0.6667, 0.2346], ["N", 0.8333, 1.0, 0.2346], ["N", 0.6667, 0.1667, 0.2346], ["N", 0.8333, 0.5, 0.2346], ["N", 0.0, 0.8333, 0.2346], ["N", 1.0, 0.3333, 0.2346], ["H", 0.3333, 1.0, 0.2563], ["H", 0.1667, 0.1667, 0.2563], ["H", 0.3333, 0.5, 0.2563], ["H", 0.5, 0.8333, 0.2563], ["H", 0.6667, 0.6667, 0.2563], ["H", 0.6667, 0.1667, 0.2563], ["H", 0.8333, 0.5, 0.2563], ["H", 0.0, 0.8333, 0.2563], ["H", 1.0, 0.3333, 0.2563], ["Si", 0.0867, 0.7116, 0.9444], ["N", 0.0809, 0.116, 0.6771], ["O", 0.7735, 0.6785, 0.7206], ["N", 0.9675, 0.3524, 0.8524], ["O", 0.5301, 0.6574, 0.9696], ["N", 0.7749, 0.3637, 0.8165], ["Si", 0.5164, 0.0208, 0.6825], ["Si", 0.8948, 0.3368, 0.6475], ["O", 0.0221, 0.5623, 0.9596], ["Si", 0.9855, 0.2332, 0.759], ["Si", 0.4761, 0.2666, 0.6649], ["O", 0.8754, 0.282, 0.7674], ["O", 0.7449, 0.1062, 0.8242], ["Si", 0.6659, 0.6902, 0.7449], ["O", 0.8204, 0.4599, 0.9053], ["N", 0.5386, 0.9598, 0.7124], ["O", 0.341, 0.125, 0.8231], ["Si", 0.1358, 0.1732, 0.7864], ["Si", 0.0666, 0.7508, 0.8498], ["O", 0.0803, 0.0183, 0.9633], ["Si", 0.884, 0.416, 0.7875], ["O", 0.4524, 0.2086, 0.6325], ["Si", 0.2118, 0.0105, 0.9512], ["Si", 0.3804, 0.1298, 0.789], ["Si", 0.3127, 0.3722, 0.9365], ["O", 0.6396, 0.8476, 0.6363], ["O", 0.804, 0.8706, 0.9444], ["Si", 0.1478, 0.6592, 0.7118], ["O", 0.1149, 0.1361, 0.8191], ["O", 0.7141, 0.0267, 0.9161], ["O", 0.351, 0.287, 0.6766], ["Ba", 0.6912, 0.3773, 0.7273], ["N", 0.6997, 0.4774, 0.8641], ["O", 0.5446, 0.9913, 0.9594], ["O", 0.97, 0.7517, 0.9354], ["Si", 0.9616, 0.0575, 0.7046], ["O", 0.4899, 0.5762, 0.6342], ["Si", 0.2641, 0.893, 0.9002], ["O", 0.9737, 0.8343, 0.6712], ["O", 0.9123, 0.6472, 0.8268], ["O", 0.4699, 0.719, 0.6815], ["O", 0.1249, 0.6402, 0.8454], ["O", 0.1302, 0.0099, 0.6277], ["O", 0.8879, 0.1446, 0.9573], ["O", 0.6369, 0.0474, 0.6585], ["O", 0.1774, 0.3907, 0.6841], ["O", 0.2372, 0.2627, 0.9106], ["Si", 0.7657, 0.5169, 0.6575], ["Si", 0.7643, 0.0092, 0.6536], ["Si", 0.8136, 0.7281, 0.9397], ["O", 0.3856, 0.4163, 0.7974], ["O", 0.2401, 0.1267, 0.7727], ["O", 0.5151, 0.1707, 0.6852], ["Si", 0.8146, 0.5939, 0.889], ["O", 0.7561, 0.6266, 0.9664], ["Ba", 0.0264, 0.3891, 0.9089], ["O", 0.6969, 0.2283, 0.8691], ["O", 0.5092, 0.2869, 0.7789], ["O", 0.6079, 0.4244, 0.6697], ["O", 0.5066, 0.7861, 0.9237], ["O", 0.166, 0.6597, 0.6775], ["O", 0.0597, 0.4916, 0.7206], ["O", 0.8537, 0.1787, 0.6341], ["O", 0.577, 0.5215, 0.7547], ["Si", 0.8471, 0.0274, 0.9326], ["O", 0.352, 0.7123, 0.6343], ["O", 0.3444, 0.5237, 0.9245], ["Si", 0.1371, 0.0981, 0.9017], ["O", 0.3058, 0.6737, 0.9635], ["O", 0.2276, 0.4808, 0.8275], ["O", 0.7411, 0.658, 0.9093], ["O", 0.6534, 0.3189, 0.9603], ["Ba", 0.569, 0.9161, 0.7903], ["O", 0.3693, 0.9214, 0.6644], ["Si", 0.6771, 0.3406, 0.8869], ["O", 0.1916, 0.8547, 0.9641], ["Si", 0.7611, 0.5026, 0.8297], ["O", 0.1506, 0.3305, 0.776], ["N", 0.2003, 0.9956, 0.9152], ["O", 0.0439, 0.4929, 0.7987], ["Si", 0.9277, 0.757, 0.7029], ["N", 0.3686, 0.1429, 0.9604], ["O", 0.9791, 0.0925, 0.7717], ["Si", 0.2068, 0.2791, 0.6669], ["O", 0.9641, 0.9253, 0.7191], ["O", 0.1814, 0.7356, 0.9162], ["O", 0.6562, 0.5265, 0.8086], ["O", 0.1471, 0.7714, 0.6315], ["O", 0.9782, 0.0709, 0.9097], ["O", 0.9079, 0.3222, 0.6811], ["Si", 0.491, 0.7061, 0.6487], ["O", 0.222, 0.8697, 0.8674], ["Si", 0.5125, 0.2758, 0.9433], ["Si", 0.4693, 0.7885, 0.7137], ["O", 0.7715, 0.3781, 0.6406], ["O", 0.7463, 0.7907, 0.7702], ["O", 0.8138, 0.0021, 0.686], ["O", 0.2023, 0.3342, 0.9616], ["O", 0.3036, 0.7175, 0.724], ["O", 0.1588, 0.0929, 0.8682], ["O", 0.9617, 0.7163, 0.8775], ["O", 0.8659, 0.5859, 0.6843], ["Si", 0.0403, 0.3584, 0.7024], ["O", 0.5465, 0.2671, 0.9091], ["O", 0.0936, 0.8898, 0.8287], ["O", 0.0578, 0.7395, 0.719], ["O", 0.8913, 0.9748, 0.6367], ["N", 0.9918, 0.2116, 0.723], ["O", 0.5547, 0.7288, 0.7311], ["Si", 0.7984, 0.2498, 0.8404], ["O", 0.0288, 0.4556, 0.6315], ["O", 0.7778, 0.6178, 0.6323], ["O", 0.3694, 0.6417, 0.7817], ["O", 0.8556, 0.5096, 0.7657], ["O", 0.4672, 0.398, 0.9445], ["O", 0.2097, 0.3081, 0.6333], ["Ba", 0.9714, 0.7886, 0.7775], ["Si", 0.1844, 0.0569, 0.8368], ["Si", 0.4221, 0.6609, 0.9455], ["O", 0.4322, 0.9622, 0.9071], ["Si", 0.5347, 0.4429, 0.7859], ["O", 0.4098, 0.0131, 0.7789], ["Si", 0.2544, 0.7698, 0.6533], ["Si", 0.2966, 0.4979, 0.7966], ["Si", 0.0829, 0.4867, 0.8328], ["Si", 0.5484, 0.9485, 0.927], ["Si", 0.0259, 0.9791, 0.6544]]}, "structure_after_r2scan": {"lattice_angstrom": [[9.567, 5.524, 0.0], [-9.567, 5.524, 0.0], [0.0, 0.0, 47.017]], "sites_fractional": [["Ga", 0.0046, 0.5005, 0.5956], ["Ga", 0.1581, 0.8319, 0.5959], ["Ga", 0.0078, 0.0021, 0.5959], ["Ga", 0.1678, 0.3317, 0.5976], ["Ga", 0.3271, 0.6677, 0.5942], ["Ga", 0.3356, 0.1725, 0.5994], ["Ga", 0.4993, 0.5135, 0.5992], ["Ga", 0.6692, 0.8373, 0.5979], ["Ga", 0.4978, 0.0028, 0.5927], ["Ga", 0.6695, 0.3403, 0.5984], ["Ga", 0.8285, 0.6632, 0.5963], ["Ga", 0.839, 0.1686, 0.5949], ["N", 0.1647, 0.6669, 0.5811], ["N", 0.3304, 0.0018, 0.5841], ["N", 0.1732, 0.1701, 0.5823], ["N", 0.3298, 0.5018, 0.5831], ["N", 0.5006, 0.8367, 0.5832], ["N", 0.5052, 0.3459, 0.5851], ["N", 0.6652, 0.6731, 0.5832], ["N", 0.8352, 0.0008, 0.5832], ["N", 0.667, 0.1708, 0.5846], ["N", 0.8356, 0.4989, 0.583], ["N", 0.9924, 0.8282, 0.582], ["N", 0.0032, 0.3316, 0.5819], ["Ga", 0.166, 0.6662, 0.5406], ["Ga", 0.3314, 0.0005, 0.5415], ["Ga", 0.1681, 0.1677, 0.5415], ["Ga", 0.3326, 0.499, 0.5417], ["Ga", 0.5005, 0.8329, 0.5411], ["Ga", 0.5008, 0.3359, 0.5428], ["Ga", 0.666, 0.6672, 0.5418], ["Ga", 0.8337, 0.9994, 0.5415], ["Ga", 0.6677, 0.1688, 0.5413], ["Ga", 0.8339, 0.5001, 0.5416], ["Ga", 0.9983, 0.832, 0.5412], ["Ga", 0.0018, 0.3336, 0.5411], ["N", 0.0, 0.5, 0.5279], ["N", 0.1667, 0.8333, 0.5279], ["N", 0.0, 0.0, 0.5279], ["N", 0.1667, 0.3333, 0.5279], ["N", 0.3333, 0.6667, 0.5279], ["N", 0.3333, 0.1667, 0.5279], ["N", 0.5, 0.5, 0.5279], ["N", 0.6667, 0.8333, 0.5279], ["N", 0.5, 0.0, 0.5279], ["N", 0.6667, 0.3333, 0.5279], ["N", 0.8333, 0.6667, 0.5279], ["N", 0.8333, 0.1667, 0.5279], ["Ga", 0.0, 0.5, 0.4863], ["Ga", 0.1667, 0.8333, 0.4863], ["Ga", 0.0, 0.0, 0.4863], ["Ga", 0.1667, 0.3333, 0.4863], ["Ga", 0.3333, 0.6667, 0.4863], ["Ga", 0.3333, 0.1667, 0.4863], ["Ga", 0.5, 0.5, 0.4863], ["Ga", 0.6667, 0.8333, 0.4863], ["Ga", 0.5, 0.0, 0.4863], ["Ga", 0.6667, 0.3333, 0.4863], ["Ga", 0.8333, 0.6667, 0.4863], ["Ga", 0.8333, 0.1667, 0.4863], ["N", 0.1667, 0.6667, 0.4727], ["N", 0.3333, 1.0, 0.4727], ["N", 0.1667, 0.1667, 0.4727], ["N", 0.3333, 0.5, 0.4727], ["N", 0.5, 0.8333, 0.4727], ["N", 0.5, 0.3333, 0.4727], ["N", 0.6667, 0.6667, 0.4727], ["N", 0.8333, 1.0, 0.4727], ["N", 0.6667, 0.1667, 0.4727], ["N", 0.8333, 0.5, 0.4727], ["N", 0.0, 0.8333, 0.4727], ["N", 1.0, 0.3333, 0.4727], ["Ga", 0.1667, 0.6667, 0.431], ["Ga", 0.3333, 1.0, 0.431], ["Ga", 0.1667, 0.1667, 0.431], ["Ga", 0.3333, 0.5, 0.431], ["Ga", 0.5, 0.8333, 0.431], ["Ga", 0.5, 0.3333, 0.431], ["Ga", 0.6667, 0.6667, 0.431], ["Ga", 0.8333, 1.0, 0.431], ["Ga", 0.6667, 0.1667, 0.431], ["Ga", 0.8333, 0.5, 0.431], ["Ga", 0.0, 0.8333, 0.431], ["Ga", 1.0, 0.3333, 0.431], ["N", 0.0, 0.5, 0.4174], ["N", 0.1667, 0.8333, 0.4174], ["N", 0.0, 0.0, 0.4174], ["N", 0.1667, 0.3333, 0.4174], ["N", 0.3333, 0.6667, 0.4174], ["N", 0.3333, 0.1667, 0.4174], ["N", 0.5, 0.5, 0.4174], ["N", 0.6667, 0.8333, 0.4174], ["N", 0.5, 0.0, 0.4174], ["N", 0.6667, 0.3333, 0.4174], ["N", 0.8333, 0.6667, 0.4174], ["N", 0.8333, 0.1667, 0.4174], ["Ga", 0.0, 0.5, 0.3758], ["Ga", 0.1667, 0.8333, 0.3758], ["Ga", 0.0, 0.0, 0.3758], ["Ga", 0.1667, 0.3333, 0.3758], ["Ga", 0.3333, 0.6667, 0.3758], ["Ga", 0.3333, 0.1667, 0.3758], ["Ga", 0.5, 0.5, 0.3758], ["Ga", 0.6667, 0.8333, 0.3758], ["Ga", 0.5, 0.0, 0.3758], ["Ga", 0.6667, 0.3333, 0.3758], ["Ga", 0.8333, 0.6667, 0.3758], ["Ga", 0.8333, 0.1667, 0.3758], ["N", 0.1667, 0.6667, 0.3622], ["N", 0.3333, 1.0, 0.3622], ["N", 0.1667, 0.1667, 0.3622], ["N", 0.3333, 0.5, 0.3622], ["N", 0.5, 0.8333, 0.3622], ["N", 0.5, 0.3333, 0.3622], ["N", 0.6667, 0.6667, 0.3622], ["N", 0.8333, 1.0, 0.3622], ["N", 0.6667, 0.1667, 0.3622], ["N", 0.8333, 0.5, 0.3622], ["N", 0.0, 0.8333, 0.3622], ["N", 1.0, 0.3333, 0.3622], ["H", 0.3333, 1.0, 0.3405], ["H", 0.1667, 0.1667, 0.3405], ["H", 0.3333, 0.5, 0.3405], ["H", 0.5, 0.8333, 0.3405], ["H", 0.6667, 0.6667, 0.3405], ["H", 0.6667, 0.1667, 0.3405], ["H", 0.8333, 0.5, 0.3405], ["H", 0.0, 0.8333, 0.3405], ["H", 1.0, 0.3333, 0.3405], ["Ga", 0.0036, 0.5065, 0.9988], ["Ga", 0.1719, 0.8351, 0.0051], ["Ga", 0.0082, 0.0012, 0.0002], ["Ga", 0.1709, 0.3334, 0.0002], ["Ga", 0.3318, 0.6671, 0.0016], ["Ga", 0.342, 0.1708, 0.0008], ["Ga", 0.5072, 0.5141, 0.9978], ["Ga", 0.6551, 0.8174, 0.0001], ["Ga", 0.5046, 0.0003, 0.9973], ["Ga", 0.6691, 0.3338, 0.9995], ["Ga", 0.828, 0.6618, 0.0026], ["Ga", 0.8374, 0.1603, 0.9963], ["N", 0.1659, 0.6657, 0.0153], ["N", 0.3413, 0.002, 0.0147], ["N", 0.1723, 0.1689, 0.0146], ["N", 0.3352, 0.5006, 0.0138], ["N", 0.5005, 0.8352, 0.0139], ["N", 0.5052, 0.3429, 0.0129], ["N", 0.6672, 0.6665, 0.0167], ["N", 0.8321, 0.9915, 0.0113], ["N", 0.6727, 0.1657, 0.0117], ["N", 0.8356, 0.4976, 0.0136], ["N", 0.9994, 0.8298, 0.0141], ["N", 0.0003, 0.334, 0.011], ["Ga", 0.1662, 0.6654, 0.0561], ["Ga", 0.3361, 0.0014, 0.0557], ["Ga", 0.1679, 0.1674, 0.0554], ["Ga", 0.3343, 0.4997, 0.0549], ["Ga", 0.5004, 0.8344, 0.055], ["Ga", 0.5011, 0.3359, 0.0545], ["Ga", 0.6657, 0.6664, 0.0566], ["Ga", 0.8326, 0.9986, 0.054], ["Ga", 0.6677, 0.1661, 0.0538], ["Ga", 0.8336, 0.499, 0.055], ["Ga", 0.9988, 0.8329, 0.0556], ["Ga", 0.9995, 0.3332, 0.0538], ["N", 0.0, 0.5, 0.0689], ["N", 0.1667, 0.8333, 0.0689], ["N", 0.0, 0.0, 0.0689], ["N", 0.1667, 0.3333, 0.0689], ["N", 0.3333, 0.6667, 0.0689], ["N", 0.3333, 0.1667, 0.0689], ["N", 0.5, 0.5, 0.0689], ["N", 0.6667, 0.8333, 0.0689], ["N", 0.5, 0.0, 0.0689], ["N", 0.6667, 0.3333, 0.0689], ["N", 0.8333, 0.6667, 0.0689], ["N", 0.8333, 0.1667, 0.0689], ["Ga", 0.0, 0.5, 0.1105], ["Ga", 0.1667, 0.8333, 0.1105], ["Ga", 0.0, 0.0, 0.1105], ["Ga", 0.1667, 0.3333, 0.1105], ["Ga", 0.3333, 0.6667, 0.1105], ["Ga", 0.3333, 0.1667, 0.1105], ["Ga", 0.5, 0.5, 0.1105], ["Ga", 0.6667, 0.8333, 0.1105], ["Ga", 0.5, 0.0, 0.1105], ["Ga", 0.6667, 0.3333, 0.1105], ["Ga", 0.8333, 0.6667, 0.1105], ["Ga", 0.8333, 0.1667, 0.1105], ["N", 0.1667, 0.6667, 0.1241], ["N", 0.3333, 1.0, 0.1241], ["N", 0.1667, 0.1667, 0.1241], ["N", 0.3333, 0.5, 0.1241], ["N", 0.5, 0.8333, 0.1241], ["N", 0.5, 0.3333, 0.1241], ["N", 0.6667, 0.6667, 0.1241], ["N", 0.8333, 1.0, 0.1241], ["N", 0.6667, 0.1667, 0.1241], ["N", 0.8333, 0.5, 0.1241], ["N", 0.0, 0.8333, 0.1241], ["N", 1.0, 0.3333, 0.1241], ["Ga", 0.1667, 0.6667, 0.1657], ["Ga", 0.3333, 1.0, 0.1657], ["Ga", 0.1667, 0.1667, 0.1657], ["Ga", 0.3333, 0.5, 0.1657], ["Ga", 0.5, 0.8333, 0.1657], ["Ga", 0.5, 0.3333, 0.1657], ["Ga", 0.6667, 0.6667, 0.1657], ["Ga", 0.8333, 1.0, 0.1657], ["Ga", 0.6667, 0.1667, 0.1657], ["Ga", 0.8333, 0.5, 0.1657], ["Ga", 0.0, 0.8333, 0.1657], ["Ga", 1.0, 0.3333, 0.1657], ["N", 0.0, 0.5, 0.1793], ["N", 0.1667, 0.8333, 0.1793], ["N", 0.0, 0.0, 0.1793], ["N", 0.1667, 0.3333, 0.1793], ["N", 0.3333, 0.6667, 0.1793], ["N", 0.3333, 0.1667, 0.1793], ["N", 0.5, 0.5, 0.1793], ["N", 0.6667, 0.8333, 0.1793], ["N", 0.5, 0.0, 0.1793], ["N", 0.6667, 0.3333, 0.1793], ["N", 0.8333, 0.6667, 0.1793], ["N", 0.8333, 0.1667, 0.1793], ["Ga", 0.0, 0.5, 0.221], ["Ga", 0.1667, 0.8333, 0.221], ["Ga", 0.0, 0.0, 0.221], ["Ga", 0.1667, 0.3333, 0.221], ["Ga", 0.3333, 0.6667, 0.221], ["Ga", 0.3333, 0.1667, 0.221], ["Ga", 0.5, 0.5, 0.221], ["Ga", 0.6667, 0.8333, 0.221], ["Ga", 0.5, 0.0, 0.221], ["Ga", 0.6667, 0.3333, 0.221], ["Ga", 0.8333, 0.6667, 0.221], ["Ga", 0.8333, 0.1667, 0.221], ["N", 0.1667, 0.6667, 0.2346], ["N", 0.3333, 1.0, 0.2346], ["N", 0.1667, 0.1667, 0.2346], ["N", 0.3333, 0.5, 0.2346], ["N", 0.5, 0.8333, 0.2346], ["N", 0.5, 0.3333, 0.2346], ["N", 0.6667, 0.6667, 0.2346], ["N", 0.8333, 1.0, 0.2346], ["N", 0.6667, 0.1667, 0.2346], ["N", 0.8333, 0.5, 0.2346], ["N", 0.0, 0.8333, 0.2346], ["N", 1.0, 0.3333, 0.2346], ["H", 0.3333, 1.0, 0.2563], ["H", 0.1667, 0.1667, 0.2563], ["H", 0.3333, 0.5, 0.2563], ["H", 0.5, 0.8333, 0.2563], ["H", 0.6667, 0.6667, 0.2563], ["H", 0.6667, 0.1667, 0.2563], ["H", 0.8333, 0.5, 0.2563], ["H", 0.0, 0.8333, 0.2563], ["H", 1.0, 0.3333, 0.2563], ["Si", 0.0807, 0.7095, 0.9444], ["N", 0.052, 0.1073, 0.6784], ["O", 0.7478, 0.6717, 0.7224], ["N", 0.9445, 0.3497, 0.8551], ["O", 0.5307, 0.6643, 0.9696], ["N", 0.7497, 0.3535, 0.8184], ["Si", 0.491, 0.0131, 0.6826], ["Si", 0.8765, 0.3321, 0.6484], ["O", 0.0177, 0.5608, 0.96], ["Si", 0.9625, 0.2239, 0.7608], ["Si", 0.4486, 0.2573, 0.6656], ["O", 0.8511, 0.2689, 0.7699], ["O", 0.724, 0.0979, 0.8277], ["Si", 0.6385, 0.6837, 0.7464], ["O", 0.8035, 0.459, 0.9069], ["N", 0.5103, 0.9494, 0.7123], ["O", 0.3236, 0.1211, 0.8242], ["Si", 0.1141, 0.163, 0.7875], ["Si", 0.0515, 0.7447, 0.8504], ["O", 0.0791, 0.0171, 0.9643], ["Si", 0.8576, 0.4032, 0.7892], ["O", 0.4231, 0.1969, 0.6337], ["Si", 0.2084, 0.0075, 0.9515], ["Si", 0.3619, 0.1234, 0.79], ["Si", 0.3044, 0.3715, 0.938], ["O", 0.6108, 0.839, 0.6382], ["O", 0.7991, 0.8705, 0.9463], ["Si", 0.1223, 0.6529, 0.7128], ["O", 0.0929, 0.1262, 0.8203], ["O", 0.7106, 0.0268, 0.9166], ["O", 0.3252, 0.2787, 0.6779], ["Ba", 0.6643, 0.3713, 0.7289], ["N", 0.6833, 0.4758, 0.8655], ["O", 0.5411, 0.9873, 0.9595], ["O", 0.963, 0.7499, 0.9366], ["Si", 0.9352, 0.0511, 0.7064], ["O", 0.4732, 0.5688, 0.6351], ["Si", 0.257, 0.8904, 0.9], ["O", 0.9406, 0.8247, 0.6728], ["O", 0.8938, 0.64, 0.8283], ["O", 0.44, 0.7028, 0.6827], ["O", 0.1106, 0.6358, 0.8458], ["O", 0.094, 0.9963, 0.6294], ["O", 0.8807, 0.1425, 0.9582], ["O", 0.6162, 0.0467, 0.6588], ["O", 0.1544, 0.3826, 0.6861], ["O", 0.2361, 0.258, 0.9127], ["Si", 0.742, 0.508, 0.6582], ["Si", 0.7379, 0.0004, 0.6561], ["Si", 0.8069, 0.7269, 0.9405], ["O", 0.3638, 0.4072, 0.7995], ["O", 0.2197, 0.1179, 0.774], ["O", 0.4878, 0.1619, 0.6858], ["Si", 0.8012, 0.5925, 0.8897], ["O", 0.7495, 0.6239, 0.9671], ["Ba", 0.9994, 0.3754, 0.9103], ["O", 0.6769, 0.2238, 0.8719], ["O", 0.4892, 0.2812, 0.7802], ["O", 0.5825, 0.4151, 0.6692], ["O", 0.502, 0.786, 0.9228], ["O", 0.1429, 0.6561, 0.6784], ["O", 0.035, 0.4857, 0.7217], ["O", 0.8369, 0.1763, 0.6353], ["O", 0.5525, 0.5155, 0.7564], ["Si", 0.8415, 0.0257, 0.9335], ["O", 0.3281, 0.6987, 0.635], ["O", 0.3469, 0.5232, 0.925], ["Si", 0.1319, 0.0961, 0.9027], ["O", 0.3042, 0.6728, 0.9634], ["O", 0.2017, 0.4652, 0.8292], ["O", 0.7319, 0.66, 0.9104], ["O", 0.6482, 0.3183, 0.961], ["Ba", 0.548, 0.903, 0.7951], ["O", 0.3484, 0.9134, 0.6632], ["Si", 0.6603, 0.3409, 0.8883], ["O", 0.1864, 0.8509, 0.9644], ["Si", 0.7413, 0.4959, 0.8308], ["O", 0.1277, 0.3203, 0.7778], ["N", 0.1938, 0.9919, 0.9158], ["O", 0.0175, 0.48, 0.8006], ["Si", 0.901, 0.7517, 0.7048], ["N", 0.3654, 0.1366, 0.9616], ["O", 0.9572, 0.0826, 0.773], ["Si", 0.1799, 0.2696, 0.6683], ["O", 0.9385, 0.9186, 0.7209], ["O", 0.1743, 0.7334, 0.9162], ["O", 0.6359, 0.5209, 0.8099], ["O", 0.1257, 0.7624, 0.6312], ["O", 0.9743, 0.0702, 0.9114], ["O", 0.8864, 0.3178, 0.6821], ["Si", 0.4671, 0.6946, 0.6502], ["O", 0.2108, 0.8664, 0.8675], ["Si", 0.5043, 0.2754, 0.9452], ["Si", 0.4419, 0.7791, 0.7146], ["O", 0.7497, 0.3693, 0.6409], ["O", 0.7177, 0.7833, 0.772], ["O", 0.785, 0.9967, 0.6888], ["O", 0.188, 0.3367, 0.9617], ["O", 0.2769, 0.71, 0.7253], ["O", 0.1481, 0.0913, 0.8691], ["O", 0.9506, 0.7127, 0.8787], ["O", 0.8369, 0.5756, 0.6855], ["Si", 0.0166, 0.3519, 0.704], ["O", 0.5304, 0.2732, 0.9108], ["O", 0.0747, 0.8833, 0.8299], ["O", 0.0308, 0.7317, 0.7201], ["O", 0.8541, 0.9627, 0.6396], ["N", 0.968, 0.2057, 0.7248], ["O", 0.5269, 0.7205, 0.7325], ["Si", 0.7773, 0.2436, 0.8429], ["O", 0.0098, 0.4541, 0.6329], ["O", 0.7578, 0.6062, 0.632], ["O", 0.3435, 0.6305, 0.7839], ["O", 0.829, 0.4973, 0.7675], ["O", 0.4538, 0.3941, 0.9506], ["O", 0.1806, 0.3001, 0.6349], ["Ba", 0.942, 0.7766, 0.7793], ["Si", 0.167, 0.0508, 0.8376], ["Si", 0.4216, 0.6626, 0.9451], ["O", 0.4252, 0.9611, 0.9075], ["Si", 0.5128, 0.4361, 0.7875], ["O", 0.3929, 0.0066, 0.7808], ["Si", 0.2319, 0.7599, 0.6535], ["Si", 0.2716, 0.4855, 0.7983], ["Si", 0.0605, 0.4776, 0.8344], ["Si", 0.5435, 0.9479, 0.9266], ["Si", 0.9911, 0.9689, 0.6558]]}, "definitions": "The barrier for holes is the channel's valence edge less the insulator's, and that for electrons is the insulator's conduction edge less the channel's. By our own rule, the glass's valence edge passes over one filled level for every 20 anions, which in oxides usually puts it 0.2 to 0.7 eV under the highest, and with nitrogen can put it further. Its conduction edge passes over up to as many empty levels that are spread over fewer than ten atoms.", "run_times": ["r²SCAN and HSE06 on the channel's crystal (4 atoms): 11 s on 16 vCPUs (Intel Xeon).", "melt, quench and vibrations of the glass with PET-MAD, 6 runs (115 atoms): 1,349 to 2,740 s each on 4 vCPUs (AMD EPYC, Intel Xeon).", "r²SCAN relaxation of the glass in the DFT code, 6 runs (115 atoms): 161 to 673 s each on 16 vCPUs (Intel Xeon).", "levels of the glass in the DFT code, once with HSE06 and twice with dielectric-dependent PBE0, 6 runs (115 atoms): 286 to 429 s each on 16 vCPUs (Intel Xeon).", "melt and quench of the insulator on the channel with PET-MAD, 10 runs (295 atoms): 573 to 3,715 s each on 16 vCPUs (AMD EPYC, Intel Xeon).", "r²SCAN relaxation of the stack in the DFT code, 10 runs (385 atoms): 445 to 1,154 s each on 16 vCPUs (Intel Xeon)."]}